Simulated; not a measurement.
{"formula": "HfBeSi", "space_group": "P6_3/mmc", "property": "optical response and colour of a metal", "method": {"name": "r²SCAN", "program": "dft", "known_error": "In our tests on 21 metals, its reflectance near 633 nm missed the measured one by 4 percentage points in the median, but by 19 to 28 in copper, TiN and AuAl₂, and in an earlier test by 38 in VN."}, "notes": ["The spectrum is that of independent particles, without local fields or spin–orbit coupling. The free electrons' damping isn't calculated, but taken as 0.1 eV. The transitions between bands are smeared by 0.1 eV, and their lifetimes, which would smooth peaks and dips, are left out.", "A reflectance is a flat surface's at normal incidence, and the colour is that of its mirror reflection in daylight. They and ε are means over polarisations. The film is free-standing and has that mean ε, and the sunlight is AM1.5G. The sphere is far smaller than the wavelength, and a value for a range is a mean over photon energy.", "The lowest plasmon is taken as the first energy at which ε₁ rises through zero with an ε₂ under 2, or under 5 if that zero is sharp. The strongest peak of energy loss can lie far higher. Over 8 eV ε₁ often grazes zero, so the plasmon can be many eV wide, and another zero could have counted. Its energy hasn't been tested against measurement."], "structure": {"cell": {"a": 3.697, "c": 7.098}, "sites": [["Hf", "2a", 0, 0, 0], ["Be", "2c", "1/3", "2/3", 0.25], ["Si", "2d", "1/3", "2/3", 0.75]], "relaxed_in": "r²SCAN", "starting_structure": "a calculated one from the Materials Project"}, "values": {"unscreened_plasma_energy_of_free_electrons_eV": 2.87, "polarisation_of_plasmon_and_onset": "none, as they are those of the mean ε", "lowest_plasmon_eV": 19.11, "interband_onset_eV": null, "reflectance_percent": {"450 nm": 48, "550 nm": 50, "633 nm": 51, "650 nm": 51}, "permittivity_at_633_nm": {"ε1": 5.1, "ε2": 20}, "interband_ε2": {"0.5 eV": 63, "0.75 eV": 43, "1 eV": 32, "1.25 eV": 26, "1.5 eV": 23, "2 eV": 20, "3 eV": 15, "5 eV": 14}, "colour_CIELAB": {"L*": 76, "a*": 0, "b*": 2, "C*": 2}, "sunlight_absorbed_by_an_opaque_piece_percent": 46, "daylight_through_a_10_nm_film_percent": 23, "width_of_hyperbolic_range_eV": 0.0, "absorption_of_a_small_sphere_in_water_um2_per_um3": {"400 to 700 nm": 13, "700 to 1350 nm": 5.2}, "mean_interband_ε2_from_800_to_2500_nm": 35}, "ground_state": {"method": "r²SCAN", "program": "dft", "energy_above_hull_meV_per_atom": 0, "magnetic_order": "none"}, "notes_on_the_results": {"notes": ["The mean ε₁ first rises through zero at 0.91 eV, but with an ε₂ of 36 that is too damped to count as a plasmon. The lowest zero that is sharp, or has little loss, is the plasmon at 19.11 eV.", "Up to 8 eV, the mean ε₂ of the transitions between bands has a local peak of 14 at 5.0 eV. It is already over 1 at 0.3 eV, the lowest energy that is looked at, so no onset is given. A clear window, in which it stays under 1 just above the plasmon, is looked for only where the plasmon lies under 5 eV.", "At 633 nm, depending on the polarisation, it reflects 52% across c and 49% along c, a contrast of 3 points.", "The absorption of a small sphere of it in water has no strong, clear peak between 0.5 and 5 eV, but rises to 36 μm² per μm³ by 5 eV. The sphere's plasmon needs ε₁ near −3.5 and a small ε₂.", "From 3.58 eV to 4.39 eV, ε₁ is negative for one polarisation and positive for another, and that is the widest of several such stretches. But to count as hyperbolic it has to be larger in size than ε₂ in both, and no such range is 0.05 eV wide. Within that stretch it comes nearest at 4.16 eV, where ε is 2.5 + 9.7i across c and −2.7 + 11i along c."]}, "run_times": {"this_property": ["r²SCAN single point with independent-particle optics (6 atoms, 864 k-points, 37 empty bands): 7.5 min on 4 vCPUs (AMD EPYC)."]}}